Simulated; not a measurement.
{"formula": "LiAgSc2Se4", "space_group": "P2/m", "property": "band gap", "method": {"name": "HSE06, without phonons or spin–orbit coupling, but for the values that name the coupling", "program": "dft", "known_error": "In our tests on 80 compounds of Cu or Ag, HSE06 missed the measured gap by 0.35 eV on average, and was usually too narrow."}, "notes": ["Coordinates of k are in the reciprocal axes of the conventional cell."], "structure": {"cell": {"a": 6.751, "b": 3.902, "c": 6.903, "beta": 109.06}, "sites": [["Li", "1a", 0, 0, 0], ["Ag", "1e", 0.5, 0.5, 0], ["Sc", "1f", 0, 0.5, 0.5], ["Sc", "1g", 0.5, 0, 0.5], ["Se", "2m", 0.242, 0, 0.7331], ["Se", "2n", 0.2525, 0.5, 0.2651]], "relaxed_in": "r²SCAN", "starting_structure": "a calculated one from the Alexandria database"}, "values": {"band_gap_eV": 1.86, "gap_type": "indirect", "valence_top_at": "zone-boundary point k = (0, 0, 0.5)", "conduction_bottom_at": "zone-boundary point k = (0.5, 0.5, −0.5)", "least_direct_gap_eV": 2.18, "least_direct_gap_at": "zone-boundary point k = (0, 0, 0.5)", "band_gap_with_spin_orbit_eV": 1.78}, "ground_state": {"method": "r²SCAN", "program": "dft", "energy_above_hull_meV_per_atom": 21, "band_gap_eV": 1.24, "magnetic_order": "none"}, "notes_on_the_results": {"notes": ["The gap with spin–orbit coupling is HSE06's, less the 0.08 eV that the coupling takes from the gap in r²SCAN on this structure."]}, "run_times": {"this_property": ["HSE06 single point with band energies (8 atoms, 96 k-points, bands at 3 k-points): 25 s on 16 vCPUs (Intel Xeon).", "r²SCAN+SOC single point with band energies (8 atoms, 54 k-points, with a search for the band edges over many further k-points): 5 s on 16 vCPUs (AMD EPYC).", "Together these used 8.0 vCPU-minutes.", "Of these, the runs added for a study of the band edges with spin–orbit coupling (methods run: r²SCAN+SOC) used 80 vCPU-seconds.", "A calculation may also rest on runs that weren't added for it."]}}